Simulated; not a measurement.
{"formula": "Ti6RhIr", "space_group": "Cmmm", "property": "plasma frequency and Fermi velocity", "method": {"name": "r²SCAN", "program": "The DFT code and BoltzTraP2 26.3.1", "known_error": "In our tests on 28 metals, its plasma frequencies missed the measured ones by 13% in the median and were mostly too high, most of all in the magnets Fe and FeSn, at 1.7 and 2.6 times the measured."}, "notes": ["BoltzTraP2 interpolated the bands from 283 irreducible k-points. The sums over the Fermi surface are at 300 K, without spin–orbit coupling. The plasma frequency is Drude's, unscreened. All electrons are taken to have one mean free path λ, which isn't calculated. Correlations that make electrons heavier are left out.", "These are the figures of the magnetic order that is given, and can change much with that order.", "The remaining notes are on the crystal's structure and ground state.", "r²SCAN can give a metal moments that are too large, or that the real one lacks, and can choose the wrong order."], "structure": {"cell": {"a": 6.234, "b": 9.043, "c": 4.448}, "sites": [["Ti", "4e", 0.25, 0.25, 0], ["Ti", "4h", 0.2504, 0, 0.5], ["Ti", "4j", 0, 0.2514, 0.5], ["Rh", "2a", 0, 0, 0], ["Ir", "2b", 0.5, 0, 0]], "relaxed_in": "r²SCAN", "starting_structure": "a calculated one from the Alexandria database"}, "values": {"plasma_frequency_eV": 3.42, "rms_fermi_velocity_1e5_m_per_s": 3.57, "resistivity_times_mean_free_path_1e-16_ohm_m2": 16.1, "lowest_plasma_frequency_eV": 3.02, "highest_plasma_frequency_eV": 3.74, "resistivity_times_mean_free_path_along_best_axis_1e-16_ohm_m2": 13.3, "resistivity_times_mean_free_path_along_worst_axis_1e-16_ohm_m2": 21.1}, "ground_state": {"method": "r²SCAN", "program": "dft", "energy_above_hull_meV_per_atom": 49, "magnetic_order": "antiferromagnetic"}, "notes_on_the_results": {"notes": ["The plasma frequency is 3.74 eV along c, 3.46 along b and 3.02 along a, with a root mean square of 3.42. On their own k-mesh, these sums have 0.55 states per eV and atom at the Fermi level.", "The resistivity times λ is 13.3 × 10⁻¹⁶ Ω m² along c, 15.7 along b and 21.1 along a, with a harmonic mean of 16.1."]}, "run_times": {"this_property": ["r²SCAN single point with band energies, 3 runs (8 atoms, 720 k-points, spin-polarised): from 25 s (bands at 115 k-points) to 39 s (bands at 320 k-points) on 16 vCPUs (AMD EPYC), summing to 98 s.", "BoltzTraP2, band interpolation and Boltzmann transport, 2 runs (8 atoms, 14 bands): 5 s (115 irreducible k-points) and 7 s (283 irreducible k-points) on 4 vCPUs (AMD EPYC).", "Together these used 27 vCPU-minutes."]}}